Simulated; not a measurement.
{"formula": "BiSF", "space_group": "P3m1", "property": "Bader charges", "method": {"name": "r²SCAN+rVV10, with Bader's analysis of the density", "program": "our DFT code", "known_error": "In our tests on over 100 crystals, our DFT code's and VASP's mean charges of an element differed by 0.01 e in the median, and by about 0.3 e at most, in perchlorates, where our DFT code's match a calculation with all the electrons."}, "notes": ["A Bader charge is not an oxidation state: in a salt it's usually smaller, and in an alloy it also counts how the atoms share the space.", "Our own script averages the atoms' charges, and gives any maximum of the density on a bond between two like atoms of a non-metal or metalloid to those atoms.", "The values leave out spin–orbit coupling.", "The remaining notes are on the crystal's structure and ground state.", "Without spin–orbit coupling, the gap in r²SCAN+rVV10 of a compound of Pb, Bi or Po can be far wider than the real one, as it is in PbTe and Bi₂Te₃.", "With spin–orbit coupling a gap in r²SCAN+rVV10 is usually too narrow, so it needn't be nearer the real one than the gap without."], "caution": "The crystal's structure or ground state is in some doubt; see the notes after the results.", "values": {"mean_charges_e": {"Bi": 1.68, "S": -0.88, "F": -0.81}, "mean_basin_volumes_Å3": {"Bi": 20.3, "S": 27.1, "F": 12.7}}, "structure": {"cell": {"a": 4.012, "c": 4.305}, "sites": [["Bi", "1a", 0, 0, 0], ["S", "1b", "1/3", "2/3", 0.3455], ["F", "1c", "2/3", "1/3", 0.8399]], "relaxed_in": "r²SCAN+rVV10", "starting_structure": "a calculated one from the Alexandria database"}, "ground_state": {"method": "r²SCAN+rVV10", "program": "our DFT code", "energy_above_hull_meV_per_atom": 73, "magnetic_order": "none"}, "notes_on_the_results": {"notes": ["The remaining notes are on the crystal's structure and ground state.", "The crystal's relaxation moved far from the starting structure."]}, "run_times": {"this_property": ["Our DFT code, r²SCAN+rVV10 single point with Bader charges (3 atoms, 9×9×9 k-mesh): 12 s on 4 vCPUs (Intel Xeon)."]}}